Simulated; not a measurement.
{"material": "amorphous Al₂Ba₂O₅ on GaN", "family": "amorphous insulators on GaN and silicon carbide", "design": {"channel": "GaN", "host": "Al", "guest": "Ba", "share": 0.5, "nitrogen": 0}, "what": "one periodic stack of amorphous Al₂Ba₂O₅ and GaN(0001), with two interfaces", "formula": "Al24Ba24Ga120H18N120O69", "method": "Quenched from the melt with the learned potential PET-MAD, and partly relaxed in r²SCAN with the channel's inner planes held. The barriers use this stack's line-up, HSE06 edges for the channel, and dielectric-dependent PBE0 edges for the vibrating glass. The channel is two mirrored halves, whose backs are capped with hydrogen and face each other across a gap.", "check_against_measurements": {"summary": "Barriers for holes were compared with 18 photoemission values from three groups, mostly of simple oxides on GaN. A change of insulator within one group's values was 0.63 eV off, against 1.03 eV for predicting no change, but among the metal oxides alone it was hardly better than predicting no change. Barriers for electrons failed the same check (1.6 eV off, no better than no change), and oxynitrides, the interface's own dipole and the other properties are unchecked.", "properties": {"barrier for holes": {"bar": "missed, with an error in a change of 0.63 eV, where 0.5 was allowed and predicting no change gives 1.03", "least_change_taken_as_resolved": "0.65 eV"}}, "failed": {"barrier for electrons": "an error in a change of 1.63 eV, against a bar of 0.50 and 1.60 for predicting no change"}}, "known_limit": "Against 12 measured cases on GaN and SiC, ten of this method's conduction edges were within about 0.8 eV, as often high as low. MgO's was about 3 eV too low, and that of an oxide of Al and Ti 1.5 eV too high. So a change in the barrier for electrons between insulators was no better than predicting none.", "caveats": ["By our own rule, a cell is partly crystallised if its cations' strongest Bragg peak is over half a perfect crystal's. Glassy ones have 0.15 to 0.4 of it, and some lie between.", "The hybrid's gaps of these glasses can miss those of real films by about 2 eV either way. Silica's is 9.9 eV against a measured 8.9 (Afanas'ev and Stesmans, 2000), and MgO's barriers on GaN are 2.3 eV for holes and 0.1 for electrons, against a measured 1.2 and 2.8 (Supardan and colleagues, 2019)."], "against_photoemission": "This very pair wasn't compared. In the check's Al₂O₃ on GaN, the insulator's conduction edge over the channel's valence edge is 0.13 eV above the median of 3 series of measurements (whose values span 0.8 eV), and the barrier for holes is within 0.1 eV of the median of 2 series of measurements (whose values span 0.8 eV). In the check's Al₀.₆₄Ti₀.₃₆O₁.₆₈ on GaN, the insulator's conduction edge over the channel's valence edge is 1.55 eV above one group's measured value, and the barrier for holes is 0.66 eV above one group's measured value. This design may miss by another amount.", "quench_ps": 13.8, "partly_crystallised": false, "strongest_bragg_peak_of_the_cations": 0.184, "barriers_ev": {"electrons": 1.703, "holes": 0.698}, "r2scan_gap_at_one_k_point_ev": 1.972, "largest_force_left_ev_angstrom": 0.063, "structure_from_learned_potential": {"lattice_angstrom": [[9.567, 5.524, 0.0], [-9.567, 5.524, 0.0], [0.0, 0.0, 49.471]], "sites_fractional": [["Ga", 0.0115, 0.5013, 0.5697], ["Ga", 0.1706, 0.8331, 0.5661], ["Ga", 0.9957, 0.0045, 0.5655], ["Ga", 0.1684, 0.3296, 0.5672], ["Ga", 0.3356, 0.662, 0.5652], ["Ga", 0.3314, 0.1641, 0.5676], ["Ga", 0.5003, 0.4995, 0.5663], ["Ga", 0.6666, 0.8364, 0.5678], ["Ga", 0.4973, 0.9987, 0.5636], ["Ga", 0.6653, 0.3338, 0.5663], ["Ga", 0.8391, 0.6714, 0.5712], ["Ga", 0.8308, 0.1702, 0.5657], ["N", 0.169, 0.6653, 0.5535], ["N", 0.3312, 0.0018, 0.553], ["N", 0.168, 0.1652, 0.5539], ["N", 0.3334, 0.494, 0.5529], ["N", 0.5005, 0.8314, 0.5535], ["N", 0.4984, 0.3303, 0.5539], ["N", 0.6714, 0.6695, 0.5559], ["N", 0.8286, 0.0017, 0.5532], ["N", 0.6663, 0.1701, 0.5528], ["N", 0.8388, 0.5022, 0.5575], ["N", 0.0002, 0.8364, 0.5553], ["N", 0.002, 0.3323, 0.5546], ["Ga", 0.1666, 0.666, 0.5145], ["Ga", 0.3324, 0.0006, 0.514], ["Ga", 0.1674, 0.1669, 0.5145], ["Ga", 0.3333, 0.4987, 0.5141], ["Ga", 0.5004, 0.8325, 0.5142], ["Ga", 0.4993, 0.3324, 0.5145], ["Ga", 0.6682, 0.6675, 0.5156], ["Ga", 0.8322, 1.0, 0.5142], ["Ga", 0.6671, 0.1677, 0.5138], ["Ga", 0.835, 0.5012, 0.516], ["Ga", 0.9994, 0.8332, 0.5153], ["Ga", 0.0007, 0.3337, 0.5149], ["N", 0.0, 0.5, 0.5017], ["N", 0.1667, 0.8333, 0.5017], ["N", 0.0, 0.0, 0.5017], ["N", 0.1667, 0.3333, 0.5017], ["N", 0.3333, 0.6667, 0.5017], ["N", 0.3333, 0.1667, 0.5017], ["N", 0.5, 0.5, 0.5017], ["N", 0.6667, 0.8333, 0.5017], ["N", 0.5, 0.0, 0.5017], ["N", 0.6667, 0.3333, 0.5017], ["N", 0.8333, 0.6667, 0.5017], ["N", 0.8333, 0.1667, 0.5017], ["Ga", 0.0, 0.5, 0.4622], ["Ga", 0.1667, 0.8333, 0.4622], ["Ga", 0.0, 0.0, 0.4622], ["Ga", 0.1667, 0.3333, 0.4622], ["Ga", 0.3333, 0.6667, 0.4622], ["Ga", 0.3333, 0.1667, 0.4622], ["Ga", 0.5, 0.5, 0.4622], ["Ga", 0.6667, 0.8333, 0.4622], ["Ga", 0.5, 0.0, 0.4622], ["Ga", 0.6667, 0.3333, 0.4622], ["Ga", 0.8333, 0.6667, 0.4622], ["Ga", 0.8333, 0.1667, 0.4622], ["N", 0.1667, 0.6667, 0.4492], ["N", 0.3333, 1.0, 0.4492], ["N", 0.1667, 0.1667, 0.4492], ["N", 0.3333, 0.5, 0.4492], ["N", 0.5, 0.8333, 0.4492], ["N", 0.5, 0.3333, 0.4492], ["N", 0.6667, 0.6667, 0.4492], ["N", 0.8333, 1.0, 0.4492], ["N", 0.6667, 0.1667, 0.4492], ["N", 0.8333, 0.5, 0.4492], ["N", 0.0, 0.8333, 0.4492], ["N", 1.0, 0.3333, 0.4492], ["Ga", 0.1667, 0.6667, 0.4097], ["Ga", 0.3333, 1.0, 0.4097], ["Ga", 0.1667, 0.1667, 0.4097], ["Ga", 0.3333, 0.5, 0.4097], ["Ga", 0.5, 0.8333, 0.4097], ["Ga", 0.5, 0.3333, 0.4097], ["Ga", 0.6667, 0.6667, 0.4097], ["Ga", 0.8333, 1.0, 0.4097], ["Ga", 0.6667, 0.1667, 0.4097], ["Ga", 0.8333, 0.5, 0.4097], ["Ga", 0.0, 0.8333, 0.4097], ["Ga", 1.0, 0.3333, 0.4097], ["N", 0.0, 0.5, 0.3967], ["N", 0.1667, 0.8333, 0.3967], ["N", 0.0, 0.0, 0.3967], ["N", 0.1667, 0.3333, 0.3967], ["N", 0.3333, 0.6667, 0.3967], ["N", 0.3333, 0.1667, 0.3967], ["N", 0.5, 0.5, 0.3967], ["N", 0.6667, 0.8333, 0.3967], ["N", 0.5, 0.0, 0.3967], ["N", 0.6667, 0.3333, 0.3967], ["N", 0.8333, 0.6667, 0.3967], ["N", 0.8333, 0.1667, 0.3967], ["Ga", 0.0, 0.5, 0.3572], ["Ga", 0.1667, 0.8333, 0.3572], ["Ga", 0.0, 0.0, 0.3572], ["Ga", 0.1667, 0.3333, 0.3572], ["Ga", 0.3333, 0.6667, 0.3572], ["Ga", 0.3333, 0.1667, 0.3572], ["Ga", 0.5, 0.5, 0.3572], ["Ga", 0.6667, 0.8333, 0.3572], ["Ga", 0.5, 0.0, 0.3572], ["Ga", 0.6667, 0.3333, 0.3572], ["Ga", 0.8333, 0.6667, 0.3572], ["Ga", 0.8333, 0.1667, 0.3572], ["N", 0.1667, 0.6667, 0.3442], ["N", 0.3333, 1.0, 0.3442], ["N", 0.1667, 0.1667, 0.3442], ["N", 0.3333, 0.5, 0.3442], ["N", 0.5, 0.8333, 0.3442], ["N", 0.5, 0.3333, 0.3442], ["N", 0.6667, 0.6667, 0.3442], ["N", 0.8333, 1.0, 0.3442], ["N", 0.6667, 0.1667, 0.3442], ["N", 0.8333, 0.5, 0.3442], ["N", 0.0, 0.8333, 0.3442], ["N", 1.0, 0.3333, 0.3442], ["H", 0.3333, 1.0, 0.3236], ["H", 0.1667, 0.1667, 0.3236], ["H", 0.3333, 0.5, 0.3236], ["H", 0.5, 0.8333, 0.3236], ["H", 0.6667, 0.6667, 0.3236], ["H", 0.6667, 0.1667, 0.3236], ["H", 0.8333, 0.5, 0.3236], ["H", 0.0, 0.8333, 0.3236], ["H", 1.0, 0.3333, 0.3236], ["Ga", 0.9973, 0.4986, 0.9976], ["Ga", 0.1641, 0.8331, 0.9998], ["Ga", 0.9951, 0.9972, 0.0104], ["Ga", 0.1595, 0.3324, 0.9972], ["Ga", 0.3384, 0.6673, 0.996], ["Ga", 0.336, 0.1662, 0.9982], ["Ga", 0.4929, 0.4964, 0.002], ["Ga", 0.68, 0.8302, 0.0021], ["Ga", 0.5042, 0.0018, 0.9966], ["Ga", 0.6643, 0.3387, 0.0003], ["Ga", 0.825, 0.6841, 0.0002], ["Ga", 0.8305, 0.1656, 0.0017], ["N", 0.1668, 0.6645, 0.0108], ["N", 0.3364, 0.9996, 0.0115], ["N", 0.1665, 0.1666, 0.0118], ["N", 0.3241, 0.4961, 0.012], ["N", 0.5085, 0.8363, 0.0108], ["N", 0.4962, 0.3299, 0.0138], ["N", 0.6551, 0.6576, 0.0164], ["N", 0.8317, 0.0032, 0.0159], ["N", 0.6654, 0.1709, 0.0123], ["N", 0.8342, 0.5116, 0.0102], ["N", 0.999, 0.832, 0.0153], ["N", 0.9962, 0.3342, 0.0129], ["Ga", 0.1672, 0.6655, 0.0511], ["Ga", 0.3346, 0.0004, 0.0514], ["Ga", 0.1706, 0.1706, 0.0527], ["Ga", 0.3318, 0.5004, 0.0516], ["Ga", 0.5002, 0.8335, 0.0511], ["Ga", 0.4998, 0.3331, 0.0527], ["Ga", 0.6654, 0.6652, 0.0542], ["Ga", 0.8306, 0.0003, 0.0549], ["Ga", 0.6653, 0.1666, 0.052], ["Ga", 0.8342, 0.5018, 0.0514], ["Ga", 0.0002, 0.8303, 0.0542], ["Ga", 0.0004, 0.3342, 0.0521], ["N", 0.0, 0.5, 0.0654], ["N", 0.1667, 0.8333, 0.0654], ["N", 0.0, 0.0, 0.0654], ["N", 0.1667, 0.3333, 0.0654], ["N", 0.3333, 0.6667, 0.0654], ["N", 0.3333, 0.1667, 0.0654], ["N", 0.5, 0.5, 0.0654], ["N", 0.6667, 0.8333, 0.0654], ["N", 0.5, 0.0, 0.0654], ["N", 0.6667, 0.3333, 0.0654], ["N", 0.8333, 0.6667, 0.0654], ["N", 0.8333, 0.1667, 0.0654], ["Ga", 0.0, 0.5, 0.105], ["Ga", 0.1667, 0.8333, 0.105], ["Ga", 0.0, 0.0, 0.105], ["Ga", 0.1667, 0.3333, 0.105], ["Ga", 0.3333, 0.6667, 0.105], ["Ga", 0.3333, 0.1667, 0.105], ["Ga", 0.5, 0.5, 0.105], ["Ga", 0.6667, 0.8333, 0.105], ["Ga", 0.5, 0.0, 0.105], ["Ga", 0.6667, 0.3333, 0.105], ["Ga", 0.8333, 0.6667, 0.105], ["Ga", 0.8333, 0.1667, 0.105], ["N", 0.1667, 0.6667, 0.1179], ["N", 0.3333, 1.0, 0.1179], ["N", 0.1667, 0.1667, 0.1179], ["N", 0.3333, 0.5, 0.1179], ["N", 0.5, 0.8333, 0.1179], ["N", 0.5, 0.3333, 0.1179], ["N", 0.6667, 0.6667, 0.1179], ["N", 0.8333, 1.0, 0.1179], ["N", 0.6667, 0.1667, 0.1179], ["N", 0.8333, 0.5, 0.1179], ["N", 0.0, 0.8333, 0.1179], ["N", 1.0, 0.3333, 0.1179], ["Ga", 0.1667, 0.6667, 0.1575], ["Ga", 0.3333, 1.0, 0.1575], ["Ga", 0.1667, 0.1667, 0.1575], ["Ga", 0.3333, 0.5, 0.1575], ["Ga", 0.5, 0.8333, 0.1575], ["Ga", 0.5, 0.3333, 0.1575], ["Ga", 0.6667, 0.6667, 0.1575], ["Ga", 0.8333, 1.0, 0.1575], ["Ga", 0.6667, 0.1667, 0.1575], ["Ga", 0.8333, 0.5, 0.1575], ["Ga", 0.0, 0.8333, 0.1575], ["Ga", 1.0, 0.3333, 0.1575], ["N", 0.0, 0.5, 0.1704], ["N", 0.1667, 0.8333, 0.1704], ["N", 0.0, 0.0, 0.1704], ["N", 0.1667, 0.3333, 0.1704], ["N", 0.3333, 0.6667, 0.1704], ["N", 0.3333, 0.1667, 0.1704], ["N", 0.5, 0.5, 0.1704], ["N", 0.6667, 0.8333, 0.1704], ["N", 0.5, 0.0, 0.1704], ["N", 0.6667, 0.3333, 0.1704], ["N", 0.8333, 0.6667, 0.1704], ["N", 0.8333, 0.1667, 0.1704], ["Ga", 0.0, 0.5, 0.21], ["Ga", 0.1667, 0.8333, 0.21], ["Ga", 0.0, 0.0, 0.21], ["Ga", 0.1667, 0.3333, 0.21], ["Ga", 0.3333, 0.6667, 0.21], ["Ga", 0.3333, 0.1667, 0.21], ["Ga", 0.5, 0.5, 0.21], ["Ga", 0.6667, 0.8333, 0.21], ["Ga", 0.5, 0.0, 0.21], ["Ga", 0.6667, 0.3333, 0.21], ["Ga", 0.8333, 0.6667, 0.21], ["Ga", 0.8333, 0.1667, 0.21], ["N", 0.1667, 0.6667, 0.2229], ["N", 0.3333, 1.0, 0.2229], ["N", 0.1667, 0.1667, 0.2229], ["N", 0.3333, 0.5, 0.2229], ["N", 0.5, 0.8333, 0.2229], ["N", 0.5, 0.3333, 0.2229], ["N", 0.6667, 0.6667, 0.2229], ["N", 0.8333, 1.0, 0.2229], ["N", 0.6667, 0.1667, 0.2229], ["N", 0.8333, 0.5, 0.2229], ["N", 0.0, 0.8333, 0.2229], ["N", 1.0, 0.3333, 0.2229], ["H", 0.3333, 1.0, 0.2436], ["H", 0.1667, 0.1667, 0.2436], ["H", 0.3333, 0.5, 0.2436], ["H", 0.5, 0.8333, 0.2436], ["H", 0.6667, 0.6667, 0.2436], ["H", 0.6667, 0.1667, 0.2436], ["H", 0.8333, 0.5, 0.2436], ["H", 0.0, 0.8333, 0.2436], ["H", 1.0, 0.3333, 0.2436], ["Al", 0.4951, 0.3533, 0.9498], ["Ba", 0.3181, 0.9538, 0.7418], ["O", 0.8628, 0.0246, 0.8659], ["Ba", 0.231, 0.2574, 0.715], ["O", 0.51, 0.4581, 0.7102], ["O", 0.6302, 0.6099, 0.8012], ["O", 0.062, 0.7275, 0.6525], ["O", 0.6459, 0.3589, 0.8692], ["Ba", 0.692, 0.1438, 0.6945], ["Ba", 0.4111, 0.4065, 0.8211], ["O", 0.182, 0.8244, 0.6024], ["O", 0.1424, 0.2064, 0.6558], ["O", 0.9583, 0.3288, 0.6727], ["O", 0.5204, 0.4822, 0.6025], ["O", 0.4472, 0.1881, 0.7021], ["O", 0.0909, 0.9733, 0.6335], ["Al", 0.84, 0.0164, 0.901], ["O", 0.7911, 0.1615, 0.604], ["O", 0.5041, 0.6748, 0.6841], ["O", 0.0976, 0.602, 0.8187], ["Al", 0.1142, 0.7645, 0.8094], ["O", 0.2182, 0.4567, 0.8528], ["O", 0.4027, 0.7189, 0.8236], ["Ba", 0.592, 0.7141, 0.9363], ["Ba", 0.7875, 0.5045, 0.8295], ["O", 0.2871, 0.1822, 0.758], ["O", 0.2595, 0.1786, 0.8533], ["O", 0.505, 0.3984, 0.915], ["O", 0.2812, 0.9031, 0.8199], ["O", 0.8025, 0.5407, 0.921], ["Al", 0.4124, 0.8669, 0.8069], ["O", 0.6573, 0.7524, 0.7351], ["Ba", 0.5606, 0.3368, 0.7545], ["O", 0.3239, 0.1861, 0.6072], ["Ba", 0.0078, 0.5025, 0.7674], ["Al", 0.826, 0.029, 0.6164], ["O", 0.3621, 0.6835, 0.9598], ["O", 0.7388, 0.6409, 0.8815], ["O", 0.9624, 0.1129, 0.7023], ["O", 0.5869, 0.1148, 0.6496], ["O", 0.9734, 0.7759, 0.8233], ["Al", 0.2046, 0.4876, 0.6178], ["O", 0.0983, 0.7906, 0.7747], ["O", 0.6771, 0.9759, 0.9159], ["O", 0.1131, 0.2975, 0.9614], ["O", 0.9301, 0.3256, 0.7303], ["Ba", 0.6893, 0.8414, 0.8299], ["O", 0.5246, 0.0165, 0.9593], ["Al", 0.1297, 0.7407, 0.6854], ["Ba", 0.9658, 0.2351, 0.8296], ["Ba", 0.1608, 0.0638, 0.7969], ["O", 0.5092, 0.5004, 0.9656], ["O", 0.1827, 0.3273, 0.6052], ["O", 0.7211, 0.3901, 0.691], ["Ba", 0.8427, 0.7568, 0.7694], ["Ba", 0.2359, 0.3278, 0.8905], ["O", 0.5088, 0.3572, 0.6527], ["O", 0.5779, 0.0155, 0.8152], ["Al", 0.2345, 0.5635, 0.8248], ["Ba", 0.2664, 0.8043, 0.9321], ["Al", 0.1444, 0.1532, 0.6214], ["O", 0.7967, 0.8062, 0.9749], ["O", 0.6527, 0.3545, 0.9622], ["Ba", 0.3253, 0.0622, 0.6604], ["Ba", 0.8187, 0.083, 0.7534], ["O", 0.8218, 0.1253, 0.965], ["O", 0.3483, 0.6302, 0.6011], ["O", 0.9074, 0.0265, 0.7962], ["O", 0.689, 0.8667, 0.6052], ["O", 0.5468, 0.2586, 0.8081], ["O", 0.4928, 0.0089, 0.5997], ["O", 0.2102, 0.4929, 0.708], ["O", 0.614, 0.1384, 0.7605], ["Al", 0.9851, 0.1852, 0.6693], ["O", 0.3487, 0.1975, 0.9611], ["Al", 0.6807, 0.0883, 0.9412], ["Ba", 0.8718, 0.4634, 0.641], ["O", 0.0533, 0.4921, 0.6058], ["Al", 0.8786, 0.7197, 0.9059], ["Al", 0.8264, 0.5465, 0.7087], ["O", 0.9787, 0.1755, 0.916], ["Al", 0.9573, 0.2686, 0.9449], ["O", 0.8649, 0.8738, 0.9133], ["Al", 0.8064, 0.414, 0.9423], ["Al", 0.6293, 0.1448, 0.616], ["Al", 0.6102, 0.6438, 0.7069], ["Al", 0.3214, 0.6121, 0.6829], ["O", 0.7888, 0.2616, 0.9277], ["O", 0.8132, 0.5449, 0.7434], ["O", 0.8184, 0.2962, 0.8012], ["Ba", 0.0659, 0.021, 0.9475], ["O", 0.1456, 0.8904, 0.7003], ["Ba", 0.0491, 0.9352, 0.8623], ["O", 0.9852, 0.0676, 0.6004], ["Ba", 0.4665, 0.1227, 0.8533], ["Ba", 0.942, 0.8989, 0.6796], ["Ba", 0.615, 0.6593, 0.6375], ["Al", 0.5476, 0.3547, 0.6875], ["Al", 0.6389, 0.1738, 0.7957], ["O", 0.9591, 0.4432, 0.9604], ["O", 0.2973, 0.7604, 0.6855], ["Al", 0.0456, 0.8064, 0.6224], ["O", 0.2237, 0.4519, 0.7972], ["O", 0.0574, 0.7945, 0.9021], ["Ba", 0.4265, 0.6299, 0.7636], ["O", 0.7646, 0.6522, 0.692], ["O", 0.1328, 0.8463, 0.9646], ["O", 0.8745, 0.6925, 0.6089], ["O", 0.6324, 0.3035, 0.6053], ["O", 0.8453, 0.0471, 0.651], ["Al", 0.6588, 0.468, 0.8949], ["Ba", 0.3699, 0.8143, 0.6318], ["Al", 0.4905, 0.3293, 0.6177], ["O", 0.3947, 0.8226, 0.7729], ["O", 0.259, 0.5443, 0.6507], ["O", 0.0011, 0.5773, 0.7001], ["Al", 0.0274, 0.4242, 0.7031]]}, "structure_after_r2scan": {"lattice_angstrom": [[9.567, 5.524, 0.0], [-9.567, 5.524, 0.0], [0.0, 0.0, 49.471]], "sites_fractional": [["Ga", 0.0128, 0.5013, 0.5702], ["Ga", 0.1702, 0.8332, 0.566], ["Ga", 0.9965, 0.0052, 0.5657], ["Ga", 0.1691, 0.3298, 0.5676], ["Ga", 0.3365, 0.6623, 0.5655], ["Ga", 0.3323, 0.1646, 0.5679], ["Ga", 0.5011, 0.4993, 0.5665], ["Ga", 0.6677, 0.8364, 0.568], ["Ga", 0.4982, 0.9988, 0.5639], ["Ga", 0.6659, 0.3334, 0.5667], ["Ga", 0.8397, 0.6715, 0.5714], ["Ga", 0.8312, 0.1699, 0.5659], ["N", 0.1696, 0.6654, 0.5537], ["N", 0.3321, 0.0022, 0.5532], ["N", 0.1691, 0.1657, 0.554], ["N", 0.3342, 0.4942, 0.553], ["N", 0.5014, 0.8316, 0.5535], ["N", 0.4993, 0.3303, 0.554], ["N", 0.672, 0.6693, 0.5559], ["N", 0.8296, 0.0022, 0.5532], ["N", 0.667, 0.1701, 0.5529], ["N", 0.8397, 0.502, 0.5576], ["N", 0.0003, 0.8369, 0.5552], ["N", 0.0026, 0.3324, 0.5548], ["Ga", 0.1666, 0.6659, 0.5147], ["Ga", 0.3326, 0.0008, 0.5142], ["Ga", 0.1676, 0.1671, 0.5147], ["Ga", 0.3333, 0.4987, 0.5143], ["Ga", 0.5005, 0.8326, 0.5144], ["Ga", 0.4994, 0.3324, 0.5147], ["Ga", 0.6683, 0.6676, 0.5157], ["Ga", 0.8322, 0.0001, 0.5143], ["Ga", 0.6672, 0.1677, 0.514], ["Ga", 0.8352, 0.5012, 0.5162], ["Ga", 0.9994, 0.8334, 0.5153], ["Ga", 0.0008, 0.3338, 0.5152], ["N", 0.0, 0.5, 0.5017], ["N", 0.1667, 0.8333, 0.5017], ["N", 0.0, 0.0, 0.5017], ["N", 0.1667, 0.3333, 0.5017], ["N", 0.3333, 0.6667, 0.5017], ["N", 0.3333, 0.1667, 0.5017], ["N", 0.5, 0.5, 0.5017], ["N", 0.6667, 0.8333, 0.5017], ["N", 0.5, 0.0, 0.5017], ["N", 0.6667, 0.3333, 0.5017], ["N", 0.8333, 0.6667, 0.5017], ["N", 0.8333, 0.1667, 0.5017], ["Ga", 0.0, 0.5, 0.4622], ["Ga", 0.1667, 0.8333, 0.4622], ["Ga", 0.0, 0.0, 0.4622], ["Ga", 0.1667, 0.3333, 0.4622], ["Ga", 0.3333, 0.6667, 0.4622], ["Ga", 0.3333, 0.1667, 0.4622], ["Ga", 0.5, 0.5, 0.4622], ["Ga", 0.6667, 0.8333, 0.4622], ["Ga", 0.5, 0.0, 0.4622], ["Ga", 0.6667, 0.3333, 0.4622], ["Ga", 0.8333, 0.6667, 0.4622], ["Ga", 0.8333, 0.1667, 0.4622], ["N", 0.1667, 0.6667, 0.4492], ["N", 0.3333, 1.0, 0.4492], ["N", 0.1667, 0.1667, 0.4492], ["N", 0.3333, 0.5, 0.4492], ["N", 0.5, 0.8333, 0.4492], ["N", 0.5, 0.3333, 0.4492], ["N", 0.6667, 0.6667, 0.4492], ["N", 0.8333, 1.0, 0.4492], ["N", 0.6667, 0.1667, 0.4492], ["N", 0.8333, 0.5, 0.4492], ["N", 0.0, 0.8333, 0.4492], ["N", 1.0, 0.3333, 0.4492], ["Ga", 0.1667, 0.6667, 0.4097], ["Ga", 0.3333, 1.0, 0.4097], ["Ga", 0.1667, 0.1667, 0.4097], ["Ga", 0.3333, 0.5, 0.4097], ["Ga", 0.5, 0.8333, 0.4097], ["Ga", 0.5, 0.3333, 0.4097], ["Ga", 0.6667, 0.6667, 0.4097], ["Ga", 0.8333, 1.0, 0.4097], ["Ga", 0.6667, 0.1667, 0.4097], ["Ga", 0.8333, 0.5, 0.4097], ["Ga", 0.0, 0.8333, 0.4097], ["Ga", 1.0, 0.3333, 0.4097], ["N", 0.0, 0.5, 0.3967], ["N", 0.1667, 0.8333, 0.3967], ["N", 0.0, 0.0, 0.3967], ["N", 0.1667, 0.3333, 0.3967], ["N", 0.3333, 0.6667, 0.3967], ["N", 0.3333, 0.1667, 0.3967], ["N", 0.5, 0.5, 0.3967], ["N", 0.6667, 0.8333, 0.3967], ["N", 0.5, 0.0, 0.3967], ["N", 0.6667, 0.3333, 0.3967], ["N", 0.8333, 0.6667, 0.3967], ["N", 0.8333, 0.1667, 0.3967], ["Ga", 0.0, 0.5, 0.3572], ["Ga", 0.1667, 0.8333, 0.3572], ["Ga", 0.0, 0.0, 0.3572], ["Ga", 0.1667, 0.3333, 0.3572], ["Ga", 0.3333, 0.6667, 0.3572], ["Ga", 0.3333, 0.1667, 0.3572], ["Ga", 0.5, 0.5, 0.3572], ["Ga", 0.6667, 0.8333, 0.3572], ["Ga", 0.5, 0.0, 0.3572], ["Ga", 0.6667, 0.3333, 0.3572], ["Ga", 0.8333, 0.6667, 0.3572], ["Ga", 0.8333, 0.1667, 0.3572], ["N", 0.1667, 0.6667, 0.3442], ["N", 0.3333, 1.0, 0.3442], ["N", 0.1667, 0.1667, 0.3442], ["N", 0.3333, 0.5, 0.3442], ["N", 0.5, 0.8333, 0.3442], ["N", 0.5, 0.3333, 0.3442], ["N", 0.6667, 0.6667, 0.3442], ["N", 0.8333, 1.0, 0.3442], ["N", 0.6667, 0.1667, 0.3442], ["N", 0.8333, 0.5, 0.3442], ["N", 0.0, 0.8333, 0.3442], ["N", 1.0, 0.3333, 0.3442], ["H", 0.3333, 1.0, 0.3236], ["H", 0.1667, 0.1667, 0.3236], ["H", 0.3333, 0.5, 0.3236], ["H", 0.5, 0.8333, 0.3236], ["H", 0.6667, 0.6667, 0.3236], ["H", 0.6667, 0.1667, 0.3236], ["H", 0.8333, 0.5, 0.3236], ["H", 0.0, 0.8333, 0.3236], ["H", 1.0, 0.3333, 0.3236], ["Ga", 0.9973, 0.4975, 0.9977], ["Ga", 0.1646, 0.8324, 0.9995], ["Ga", 0.9947, 0.9965, 0.0097], ["Ga", 0.1597, 0.3319, 0.9972], ["Ga", 0.3382, 0.6669, 0.9956], ["Ga", 0.3362, 0.1662, 0.9981], ["Ga", 0.4937, 0.497, 0.0019], ["Ga", 0.6802, 0.8299, 0.0017], ["Ga", 0.504, 0.0017, 0.9966], ["Ga", 0.6645, 0.3384, 0.0003], ["Ga", 0.8254, 0.6835, 1.0], ["Ga", 0.8302, 0.1649, 0.0019], ["N", 0.1671, 0.664, 0.0108], ["N", 0.3365, 0.9996, 0.0116], ["N", 0.1667, 0.1661, 0.0118], ["N", 0.3248, 0.4962, 0.0119], ["N", 0.5086, 0.8359, 0.0107], ["N", 0.4967, 0.3302, 0.0137], ["N", 0.6561, 0.658, 0.0163], ["N", 0.8316, 0.0025, 0.0159], ["N", 0.6654, 0.1708, 0.0124], ["N", 0.8343, 0.5109, 0.0103], ["N", 0.9994, 0.8318, 0.0151], ["N", 0.9962, 0.3334, 0.013], ["Ga", 0.1672, 0.6655, 0.0509], ["Ga", 0.3347, 0.0004, 0.0513], ["Ga", 0.1703, 0.1703, 0.0525], ["Ga", 0.3318, 0.5004, 0.0515], ["Ga", 0.5004, 0.8335, 0.051], ["Ga", 0.4998, 0.3331, 0.0526], ["Ga", 0.6653, 0.6652, 0.0541], ["Ga", 0.8308, 0.0003, 0.0547], ["Ga", 0.6652, 0.1666, 0.052], ["Ga", 0.8341, 0.5019, 0.0513], ["Ga", 0.0003, 0.8305, 0.054], ["Ga", 0.0004, 0.3342, 0.0521], ["N", 0.0, 0.5, 0.0654], ["N", 0.1667, 0.8333, 0.0654], ["N", 0.0, 0.0, 0.0654], ["N", 0.1667, 0.3333, 0.0654], ["N", 0.3333, 0.6667, 0.0654], ["N", 0.3333, 0.1667, 0.0654], ["N", 0.5, 0.5, 0.0654], ["N", 0.6667, 0.8333, 0.0654], ["N", 0.5, 0.0, 0.0654], ["N", 0.6667, 0.3333, 0.0654], ["N", 0.8333, 0.6667, 0.0654], ["N", 0.8333, 0.1667, 0.0654], ["Ga", 0.0, 0.5, 0.105], ["Ga", 0.1667, 0.8333, 0.105], ["Ga", 0.0, 0.0, 0.105], ["Ga", 0.1667, 0.3333, 0.105], ["Ga", 0.3333, 0.6667, 0.105], ["Ga", 0.3333, 0.1667, 0.105], ["Ga", 0.5, 0.5, 0.105], ["Ga", 0.6667, 0.8333, 0.105], ["Ga", 0.5, 0.0, 0.105], ["Ga", 0.6667, 0.3333, 0.105], ["Ga", 0.8333, 0.6667, 0.105], ["Ga", 0.8333, 0.1667, 0.105], ["N", 0.1667, 0.6667, 0.1179], ["N", 0.3333, 1.0, 0.1179], ["N", 0.1667, 0.1667, 0.1179], ["N", 0.3333, 0.5, 0.1179], ["N", 0.5, 0.8333, 0.1179], ["N", 0.5, 0.3333, 0.1179], ["N", 0.6667, 0.6667, 0.1179], ["N", 0.8333, 1.0, 0.1179], ["N", 0.6667, 0.1667, 0.1179], ["N", 0.8333, 0.5, 0.1179], ["N", 0.0, 0.8333, 0.1179], ["N", 1.0, 0.3333, 0.1179], ["Ga", 0.1667, 0.6667, 0.1575], ["Ga", 0.3333, 1.0, 0.1575], ["Ga", 0.1667, 0.1667, 0.1575], ["Ga", 0.3333, 0.5, 0.1575], ["Ga", 0.5, 0.8333, 0.1575], ["Ga", 0.5, 0.3333, 0.1575], ["Ga", 0.6667, 0.6667, 0.1575], ["Ga", 0.8333, 1.0, 0.1575], ["Ga", 0.6667, 0.1667, 0.1575], ["Ga", 0.8333, 0.5, 0.1575], ["Ga", 0.0, 0.8333, 0.1575], ["Ga", 1.0, 0.3333, 0.1575], ["N", 0.0, 0.5, 0.1704], ["N", 0.1667, 0.8333, 0.1704], ["N", 0.0, 0.0, 0.1704], ["N", 0.1667, 0.3333, 0.1704], ["N", 0.3333, 0.6667, 0.1704], ["N", 0.3333, 0.1667, 0.1704], ["N", 0.5, 0.5, 0.1704], ["N", 0.6667, 0.8333, 0.1704], ["N", 0.5, 0.0, 0.1704], ["N", 0.6667, 0.3333, 0.1704], ["N", 0.8333, 0.6667, 0.1704], ["N", 0.8333, 0.1667, 0.1704], ["Ga", 0.0, 0.5, 0.21], ["Ga", 0.1667, 0.8333, 0.21], ["Ga", 0.0, 0.0, 0.21], ["Ga", 0.1667, 0.3333, 0.21], ["Ga", 0.3333, 0.6667, 0.21], ["Ga", 0.3333, 0.1667, 0.21], ["Ga", 0.5, 0.5, 0.21], ["Ga", 0.6667, 0.8333, 0.21], ["Ga", 0.5, 0.0, 0.21], ["Ga", 0.6667, 0.3333, 0.21], ["Ga", 0.8333, 0.6667, 0.21], ["Ga", 0.8333, 0.1667, 0.21], ["N", 0.1667, 0.6667, 0.2229], ["N", 0.3333, 1.0, 0.2229], ["N", 0.1667, 0.1667, 0.2229], ["N", 0.3333, 0.5, 0.2229], ["N", 0.5, 0.8333, 0.2229], ["N", 0.5, 0.3333, 0.2229], ["N", 0.6667, 0.6667, 0.2229], ["N", 0.8333, 1.0, 0.2229], ["N", 0.6667, 0.1667, 0.2229], ["N", 0.8333, 0.5, 0.2229], ["N", 0.0, 0.8333, 0.2229], ["N", 1.0, 0.3333, 0.2229], ["H", 0.3333, 1.0, 0.2436], ["H", 0.1667, 0.1667, 0.2436], ["H", 0.3333, 0.5, 0.2436], ["H", 0.5, 0.8333, 0.2436], ["H", 0.6667, 0.6667, 0.2436], ["H", 0.6667, 0.1667, 0.2436], ["H", 0.8333, 0.5, 0.2436], ["H", 0.0, 0.8333, 0.2436], ["H", 1.0, 0.3333, 0.2436], ["Al", 0.4964, 0.3533, 0.9499], ["Ba", 0.3213, 0.9536, 0.7431], ["O", 0.8631, 0.0272, 0.8665], ["Ba", 0.2335, 0.2577, 0.7156], ["O", 0.512, 0.4592, 0.7111], ["O", 0.6347, 0.6082, 0.8025], ["O", 0.0629, 0.7297, 0.6529], ["O", 0.6488, 0.3634, 0.869], ["Ba", 0.6925, 0.1477, 0.696], ["Ba", 0.4222, 0.4161, 0.8267], ["O", 0.1793, 0.8247, 0.6022], ["O", 0.1435, 0.209, 0.656], ["O", 0.961, 0.3332, 0.6731], ["O", 0.5223, 0.4814, 0.6027], ["O", 0.4517, 0.1911, 0.7026], ["O", 0.0918, 0.9749, 0.6338], ["Al", 0.8378, 0.0165, 0.9014], ["O", 0.7908, 0.1602, 0.604], ["O", 0.5066, 0.679, 0.6862], ["O", 0.1027, 0.604, 0.8202], ["Al", 0.1193, 0.7673, 0.8111], ["O", 0.2245, 0.4664, 0.8567], ["O", 0.4083, 0.7202, 0.8258], ["Ba", 0.5903, 0.7112, 0.9351], ["Ba", 0.793, 0.5036, 0.8293], ["O", 0.2891, 0.1762, 0.7579], ["O", 0.2656, 0.1833, 0.856], ["O", 0.5068, 0.3967, 0.9153], ["O", 0.2869, 0.9046, 0.8214], ["O", 0.8051, 0.5411, 0.9212], ["Al", 0.4161, 0.8658, 0.8084], ["O", 0.6578, 0.7491, 0.7374], ["Ba", 0.563, 0.3395, 0.756], ["O", 0.3257, 0.1872, 0.6074], ["Ba", 0.0172, 0.5109, 0.768], ["Al", 0.8279, 0.0294, 0.6167], ["O", 0.3613, 0.683, 0.9595], ["O", 0.7347, 0.6426, 0.8828], ["O", 0.9651, 0.1175, 0.7026], ["O", 0.5876, 0.1156, 0.6503], ["O", 0.9784, 0.7786, 0.8249], ["Al", 0.2076, 0.4883, 0.6185], ["O", 0.1027, 0.7928, 0.7764], ["O", 0.674, 0.9746, 0.9161], ["O", 0.1129, 0.2966, 0.9615], ["O", 0.9311, 0.3308, 0.731], ["Ba", 0.6976, 0.8458, 0.8305], ["O", 0.5233, 0.0171, 0.9594], ["Al", 0.1299, 0.7427, 0.686], ["Ba", 0.9738, 0.2418, 0.8304], ["Ba", 0.1725, 0.0719, 0.7986], ["O", 0.5115, 0.5014, 0.9655], ["O", 0.1853, 0.3288, 0.6054], ["O", 0.7246, 0.3947, 0.6917], ["Ba", 0.8484, 0.7597, 0.7709], ["Ba", 0.2365, 0.3294, 0.8937], ["O", 0.5129, 0.3607, 0.6532], ["O", 0.5824, 0.0157, 0.816], ["Al", 0.2391, 0.5657, 0.8274], ["Ba", 0.2694, 0.806, 0.9309], ["Al", 0.1452, 0.1541, 0.6219], ["O", 0.7976, 0.8061, 0.9745], ["O", 0.6536, 0.3544, 0.9624], ["Ba", 0.3251, 0.0639, 0.6619], ["Ba", 0.8257, 0.0933, 0.7551], ["O", 0.8202, 0.1245, 0.9653], ["O", 0.3497, 0.6317, 0.6013], ["O", 0.9164, 0.031, 0.7976], ["O", 0.6923, 0.8667, 0.6053], ["O", 0.5481, 0.2569, 0.8092], ["O", 0.495, 0.0076, 0.6], ["O", 0.2104, 0.4939, 0.7084], ["O", 0.6116, 0.1359, 0.7613], ["Al", 0.987, 0.1891, 0.6697], ["O", 0.3491, 0.1978, 0.9611], ["Al", 0.6797, 0.0873, 0.9415], ["Ba", 0.8697, 0.4658, 0.6419], ["O", 0.0556, 0.493, 0.6065], ["Al", 0.8777, 0.721, 0.9064], ["Al", 0.829, 0.5499, 0.7099], ["O", 0.9766, 0.173, 0.9168], ["Al", 0.956, 0.2671, 0.9454], ["O", 0.8621, 0.8738, 0.9136], ["Al", 0.8068, 0.4132, 0.9424], ["Al", 0.6299, 0.1435, 0.6167], ["Al", 0.6123, 0.6453, 0.7086], ["Al", 0.3242, 0.6145, 0.684], ["O", 0.7882, 0.2604, 0.9278], ["O", 0.8171, 0.5471, 0.7446], ["O", 0.8213, 0.296, 0.8011], ["Ba", 0.0663, 0.0167, 0.9468], ["O", 0.147, 0.8933, 0.7007], ["Ba", 0.0501, 0.9415, 0.8631], ["O", 0.9871, 0.0694, 0.6004], ["Ba", 0.4708, 0.1231, 0.8545], ["Ba", 0.9412, 0.9012, 0.6801], ["Ba", 0.5965, 0.6566, 0.6383], ["Al", 0.5508, 0.3579, 0.6882], ["Al", 0.6404, 0.1733, 0.7964], ["O", 0.9582, 0.4404, 0.9606], ["O", 0.2966, 0.7607, 0.6853], ["Al", 0.0449, 0.8076, 0.6228], ["O", 0.228, 0.4484, 0.8011], ["O", 0.0573, 0.7997, 0.9031], ["Ba", 0.4326, 0.6255, 0.7666], ["O", 0.7669, 0.6557, 0.6936], ["O", 0.1357, 0.8439, 0.9642], ["O", 0.8754, 0.6928, 0.6087], ["O", 0.6328, 0.3018, 0.6054], ["O", 0.8478, 0.0509, 0.6512], ["Al", 0.6604, 0.4693, 0.8952], ["Ba", 0.3631, 0.8138, 0.6321], ["Al", 0.4925, 0.3296, 0.6183], ["O", 0.3936, 0.8161, 0.7746], ["O", 0.2735, 0.5483, 0.6509], ["O", 0.0027, 0.5802, 0.7007], ["Al", 0.0283, 0.4269, 0.7037]]}, "definitions": "The barrier for holes is the channel's valence edge less the insulator's, and that for electrons is the insulator's conduction edge less the channel's. By our own rule, the glass's valence edge passes over one filled level for every 20 anions, which in oxides usually puts it 0.2 to 0.7 eV under the highest, and with nitrogen can put it further. Its conduction edge passes over up to as many empty levels that are spread over fewer than ten atoms.", "run_times": ["r²SCAN and HSE06 on the channel's crystal (4 atoms): 11 s on 16 vCPUs (Intel Xeon).", "melt, quench and vibrations of the glass with PET-MAD, 6 runs (108 atoms): 2,791 to 3,076 s each on 4 vCPUs (AMD EPYC).", "r²SCAN relaxation of the glass in the DFT code, 6 runs (108 atoms): 156 to 1,293 s each on 16 vCPUs (AMD EPYC, Intel Xeon).", "levels of the glass in the DFT code, once with HSE06 and twice with dielectric-dependent PBE0, 6 runs (108 atoms): 213 to 535 s each on 16 vCPUs (AMD EPYC, Intel Xeon).", "melt and quench of the insulator on the channel with PET-MAD, 10 runs (285 atoms): 631 to 1,203 s each on 16 vCPUs (AMD EPYC, Intel Xeon).", "r²SCAN relaxation of the stack in the DFT code, 10 runs (375 atoms): 346 to 986 s each on 16 vCPUs (AMD EPYC, Intel Xeon)."]}